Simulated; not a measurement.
{"what": "Modifying a surface, as before an etch: added HCl, on hydroxylated bixbyite Y₂O₃(111), with 3.1 bridging OH per nm²", "coverage": "2 HCl molecules in the cell, which is 1.0 per nm², or 2 for each (1×1) cell of the unreconstructed face", "series": "The coverage changes, through 1, 2, 4, 6 and 8 in the cell.", "method": "Plane-wave PAW DFT in our DFT code, with a smooth cutoff centred on 570 eV, a Γ-centred 2×2 mesh, a dipole correction, and Gaussian smearing of 0.02 eV, extrapolated to zero. Slabs and gases were relaxed in r²SCAN+rVV10. RPBE, rev-vdW-DF2 and HSE06 are single points on the r²SCAN+rVV10 structures and lattice, and of those only rev-vdW-DF2 has dispersion. The cell keeps the untreated lattice, so a modified layer can be strained. Energies have no zero-point, thermal or spin–orbit terms, and none is a barrier. Each slab's energy had a search for lower electronic states, spin-polarised ones included (a lighter one in HSE06). Each gas is the lowest of a few shapes, in each functional's own lowest spin, which needn't be the measured ground state.", "starting_surface": "Y₄₈H₁₂O₇₈, over 194.0 Å². The slab was cut from the bulk crystal, with 3 trilayers, of which the lowest is held. Water was split on it, at places that were sought with the learned potential PET-MAD and ranked in r²SCAN+rVV10. Its back has the same ending, which is held too.", "search": "Basin hopping with short anneals, on the learned potentials PET-MAD-XS and PET-MAD-S (1.6), which have no spin, tried 5,132 structures, with the added atoms on the surface, in its bonds and beneath it. From the lowest, 200 more were tried on another learned potential. The lowest structures at a neighbouring coverage (after a further search) and with other added elements were also tried here, first on a learned potential. The structure shown was missed by this coverage's own search, and found by a further search from a neighbouring coverage's lowest. The surface's own atoms could move, but none was added or lost. A structure didn't count if a molecule had come off (but for a hydride that hydrogen bonds hold), if two like added atoms had bonded, if one lay among the held atoms, or if it stood over 6 Å above the starting top. DFT calculated 22 of them and relaxed 22, with PET-MAD-S choosing the optimiser's steps. The lowest in this cell needn't be the real surface's form, nor one that it can reach.", "known_errors": "This surface's values haven't been checked against measurements. On elemental metals, r²SCAN+rVV10 overbound 14 measured adatoms by a mean 12% of their bonds (0.41 eV), and RPBE erred by 5%. Against nine measured enthalpies of reactions among main-group gases, the bare electronic energies were off by a mean 2% (0.16 eV) in r²SCAN+rVV10, 8% in RPBE, 5% in rev-vdW-DF2 and 2% in HSE06. Against four of tungsten's fluorides, which also lack spin–orbit coupling, r²SCAN+rVV10 overbound by a mean 7% (0.9 eV). Removal energies haven't been checked against measurements, and aren't etch rates. They can jump by several eV between coverages, with how well the hole heals. Of about 1,600 whose remaining atoms another calculation also reached, a fifth were over 10% lower with the rest in its lowest known form. RPBE's removal energies can be far below the others'. In one test each on Si, TiN and HfO₂, relaxing the slabs in RPBE at its own volume raised them by 1, 5 and 19% (up to 0.65 eV), which closed under a fifth of that difference. A second search, twice as hard and from another seed, ended over 0.05 eV a cell above or below the first in 3 of 78 plain overlayers, and in 33 of 76 rebuilt layers. Those 33 differed by a median 3% of the mean reaction energy (0.04 eV), and four by over 10%. On the same structures and one k-point, VASP differed from our DFT code by a mean 0.7% in both 173 reaction energies (0.01 eV) and 100 removal energies (0.03 eV). Lower structures can still have been missed. A rebuilt layer's shift of levels depends on the structure that its search ended in, which all the methods share. In 76 such layers a second search moved it by a mean 22% (0.24 eV) in r²SCAN+rVV10, and by up to 2 eV, with a change of sign. It moved 78 plain overlayers' shifts by a mean 4%, and seven of those by 0.05 to 0.5 eV.", "lowest_structure_in_r²SCAN+rVV10": "Back bonds broken in the cell: 2 (1 of them to the starting surface's bridging OH, NHₓ or F). Added atoms that lie beneath a neighbour, other than H on N, O or a halogen: 0. Still whole: 0 of the 2 HCl. New bonds among the surface's own atoms: 2 Y–O.", "reaction_energies_eV (negative is downhill)": [{"reaction": "HCl(g) → HCl(surface, split or whole)", "mean_from_the_starting_surface": {"r²SCAN+rVV10": -2.77, "RPBE": -1.87, "rev-vdW-DF2": -2.46, "HSE06": -2.45}, "methods_on_its_sign": "they agree", "mean_from_1_to_2_in_the_cell": {"r²SCAN+rVV10": -2.59, "RPBE": -1.56, "rev-vdW-DF2": -2.25, "HSE06": -2.23}}], "taking_off_an_atom": {"about": "The energy to take one atom of the surface into the gas, alone or with ligands from within 5 Å. PET-MAD-S ranked up to 12 unlike atoms that have enough within that reach, mostly with only their own and the nearest others, and DFT relaxed what the easiest of those left behind. That had no further search, so each value is an upper bound on its reaction's energy in this cell. A lone atom was taken from a modified site. Bonds and moves are net changes, since a like atom can drop into the hole. Only these products were tried.", "from_this_surface": [{"leaves_as": "H₂O(g)", "its_unpaired_electrons_in_r²SCAN+rVV10": 0, "energy_eV": {"r²SCAN+rVV10": 2.02, "RPBE": 1.44, "rev-vdW-DF2": 1.83, "HSE06": 1.73}, "methods_on_the_sign": "they agree", "bonds_cut": {"Y–O": 2, "O–H": 1}, "its_ligands": "It had 1 of its 2 ligands, and took 1 from other atoms.", "atoms_tried": 12, "largest_move_of_the_rest_Å": 0.31}]}, "the_modified_layer": {"about": "All in r²SCAN+rVV10, as means over each group. For the surface's own atoms, two numbers are the values before and after the modification. Bonds are judged by distance. A back bond joins two of the starting surface's atoms, other than H and terminal groups, and counts as broken once it's 25% longer or another atom has gone into it. ICOHP (more negative for a stronger covalent bond, and not a bond energy) and the bond order ICOBI come from our DFT code's own, still provisional projection, and compare only between bonds of the same elements. Bader's charges are left out where their basins are in doubt. Löwdin's depend on the projection, and show only trends. An H on an anion can lie near enough to Y to count as bonded to it, here and in the removals, which is only a contact.", "added_atoms": [{"atoms": "2 Cl, bonded to 3 Y", "height_over_those_Å": 1.9, "Bader_charge_e": -0.83, "Löwdin_charge_e": -0.44, "Cl–Y": {"length_Å": 2.934, "range_Å": [2.79, 3.01], "ICOHP_eV": -1.96, "ICOBI": 0.28}}, {"atoms": "2 H, bonded to 1 O", "height_over_those_Å": 0.94, "Bader_charge_e": 0.56, "Löwdin_charge_e": 0.39, "H–O": {"length_Å": 0.962, "ICOHP_eV": -9.35, "ICOBI": 0.82}}], "lowest_and_highest_added_atom_over_the_starting_top_Å": [-0.6, -0.3], "mean_distance_to_the_nearest_like_added_atom_Å": {"H": 7.31, "Cl": 7.37}, "the_surface's_atoms": [{"atoms": "2 O, bonded to 1 H of the added atoms", "rise_Å": 0.39, "Bader_charge_e": [-1.46, -1.35], "change_of_Löwdin_charge_e": 0.0, "back_bonds_an_atom": {"before": 3.0, "kept": 3.0}, "kept_back_bonds": {"to": "Y", "length_Å": [2.211, 2.445], "ICOHP_eV": [-4.42, -2.55], "ICOBI": [0.611, 0.312]}}, {"atoms": "6 Y, bonded to 1 Cl of the added atoms", "rise_Å": 0.02, "Bader_charge_e": [2.21, 2.22], "change_of_Löwdin_charge_e": -0.02, "back_bonds_an_atom": {"before": 5.8, "kept": 5.7, "broken": 0.2}, "kept_back_bonds": {"to": "O", "length_Å": [2.322, 2.325], "ICOHP_eV": [-3.46, -3.36], "ICOBI": [0.472, 0.448]}}], "broken_back_bonds_in_the_cell": 2}, "levels_eV": {"about": "The edges are the highest filled and lowest empty levels on the mesh, from the vacuum over the top face. The whole slab's are often states of its untreated back, so the upper half's take only levels with a third or more of their weight above about the starting slab's middle, and can jump by 1 eV or more as a level crosses that share. They are a thin slab's, which may be surface states, and aren't the bulk's ionisation energy or electron affinity.", "edges": {"r²SCAN+rVV10": {"before": {"whole_slab": [-5.11, -1.26], "upper_half": [-5.11, -1.26]}, "after": {"whole_slab": [-5.33, -1.52], "upper_half": [-5.48, -1.21]}}, "HSE06": {"before": {"whole_slab": [-5.78, -1.14], "upper_half": [-5.78, -1.14]}, "after": {"whole_slab": [-5.99, -1.4], "upper_half": [-6.16, -1.13]}}}, "rise_of_the_vacuum_level_over_the_held_atoms'_potential": {"r²SCAN+rVV10": 0.3, "RPBE": 0.31, "rev-vdW-DF2": 0.28, "HSE06": 0.31}}, "other_structures": {"others_that_r²SCAN+rVV10_relaxed_to_within_0.01_to_0.2_eV_a_cell": 2, "some_with_other_sites_or_bonds (which needn't be the next lowest)": [{"r²SCAN+rVV10_energy_above_this_one_eV_a_cell": 0.2, "added_atoms": "2 Cl bonded to 3 Y; 2 H bonded to 1 O. Broken bonds of the surface's own: 1. New ones: 2."}, {"r²SCAN+rVV10_energy_above_this_one_eV_a_cell": 0.38, "added_atoms": "2 H bonded to 1 O; 1 Cl bonded to 1 Y; 1 Cl bonded to 3 Y. Broken bonds of the surface's own: 0."}]}, "structure": {"about": "Relaxed in r²SCAN+rVV10, in Cartesian Å, and without its 89 deepest atoms.", "cell": [[14.966, 0.0, 0.0], [-7.483, 12.961, 0.0], [0.0, 0.0, 30.0]], "added": ["H -1.84 5.12 12.34", "Cl 11.45 2.13 12.26", "Cl 0.01 8.61 12.17", "H -2.08 12.42 12.05"], "others": ["H -3.58 8.87 12.67", "H 1.88 11.70 12.61", "H 1.77 5.41 12.61", "H -5.64 12.12 12.47", "H -0.40 2.04 12.44", "H 4.28 8.53 12.11", "O -3.77 9.15 11.77", "O 1.91 5.20 11.68", "O 1.99 11.84 11.66", "O -0.05 2.04 11.54", "O -5.72 11.98 11.53", "O -1.81 5.25 11.39", "O 5.75 11.83 11.31", "O 4.02 8.54 11.18", "O -1.96 12.18 11.13", "O 7.29 8.68 11.10", "O 9.20 5.27 11.09", "O 3.79 1.92 11.08", "O 5.65 5.47 10.93", "O 7.33 2.16 10.89", "Y 3.91 12.83 10.63", "Y 9.25 9.69 10.60", "Y 1.89 3.05 10.58", "Y 7.58 6.58 10.55", "Y 5.45 3.29 10.53", "Y 9.39 3.15 10.48", "Y 7.71 0.01 10.39", "Y 3.63 6.29 10.39", "Y 7.37 12.91 10.37", "Y -1.98 9.81 10.26", "Y 11.14 6.21 10.26", "Y 1.97 9.66 10.24", "Y -0.10 6.39 10.23", "Y 5.73 9.94 10.22", "Y -4.01 12.91 10.14", "Y -1.76 3.19 10.06", "O -1.97 7.63 9.82", "O 0.12 10.74 9.81", "O 1.77 7.45 9.81", "O 11.28 4.05 9.74", "O 9.66 0.90 9.67", "O 9.53 7.74 9.65", "O 0.21 4.20 9.57", "O 3.67 10.98 9.57", "O 3.39 4.24 9.56", "O -3.99 10.67 9.55", "O 13.07 1.00 9.39", "O 1.63 1.09 9.35", "O 7.66 10.95 9.32"]}, "run_times": ["r²SCAN+rVV10 relaxation of the starting surface in our DFT code, with other functionals' single points (138 atoms): 993 s on 16 vCPUs (AMD EPYC).", "r²SCAN+rVV10 relaxations of a gas in our DFT code, with other functionals' single points, 2 runs (2 to 3 atoms): 291 to 800 s each on 8 vCPUs (AMD EPYC).", "r²SCAN+rVV10 relaxations with the treatment undone, in our DFT code (138 atoms): 180 s on 16 vCPUs (Intel Xeon 6975P-C).", "HSE06 single points in our DFT code, from r²SCAN+rVV10's states (138 atoms): 5,564 s on 32 vCPUs (Intel Xeon).", "basin hopping on the learned potentials PET-MAD-XS and PET-MAD-S (1.6), 4 runs (142 atoms): 1,392 to 1,861 s each on 16 vCPUs (AMD EPYC, Intel Xeon).", "random changes to structures, with no calculation: 8 s on 4 vCPUs (Intel Xeon).", "relaxations with a learned potential, and not DFT, 4 runs (142 atoms): 3 to 20 s each on one shared H100.", "r²SCAN+rVV10 relaxations of a coverage's candidates in our DFT code, with other functionals' single points, 2 runs (142 atoms): 1,868 to 3,624 s each on 16 vCPUs (AMD EPYC, Intel Xeon 6975P-C).", "r²SCAN+rVV10 relaxations of the surfaces that products leave behind, in our DFT code, with other functionals' single points (139 atoms): 898 s on 16 vCPUs (AMD EPYC).", "HSE06 single points in our DFT code, from r²SCAN+rVV10's states (142 atoms): 127 s on one H100."]}